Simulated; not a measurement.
{"formula": "GdCuOSe", "space_group": "P4/nmm", "property": "lattice thermal conductivity", "of": {"temperature_K": 300}, "method": {"name": "the phonons' Boltzmann equation with three-phonon, four-phonon and isotope scattering but none by spins, and wave-like tunnelling between branches, on forces from r²SCAN", "program": "The DFT code, phono3py 4.13 and FourPhonon 1.3, with our own scripts for the force constants", "known_error": "In our tests near 300 K, some in PBEsol, crystals that were too anharmonic for this method or had imaginary modes came out at 0.3 to 4 times the measured value."}, "notes": ["The crystal is taken as perfectly ordered, and any mixing of its elements on one kind of site, as in a solid solution, would usually lower the conductivity, and greatly if their masses differ widely.", "The forces are those of the antiferromagnetic state that was calculated, at 0 K. Heat that the spins carry is left out, and so is their scattering of phonons. That scattering would lower the lattice's part, above all where the spins are disordered. In our test at 300 K, MnF₂, MnO and MnTe, and NiO and Fe₂O₃ with a U, came out at 0.7 to 1.4 times their measured conductivities, but Cr₂O₃ at 3.4 times.", "Wavevectors q are in the reciprocal axes of the conventional cell.", "The remaining notes are on the crystal's structure and ground state.", "The gap in r²SCAN is typically 20 to 30% too narrow, by our tests.", "r²SCAN can choose the wrong magnetic order, or give one to a crystal that really has none."], "caution": "Some of these results are doubtful; see the notes after them.", "values": {"conductivity_W_per_m_K": null}, "structure": {"origin_choice": 2, "cell": {"a": 3.909, "c": 8.742}, "sites": [["Gd", "2c", 0.25, 0.25, 0.3677], ["Cu", "2a", 0.75, 0.25, 0], ["O", "2b", 0.75, 0.25, 0.5], ["Se", "2c", 0.25, 0.25, 0.8215]], "relaxed_in": "r²SCAN", "starting_structure": "a calculated one from the Materials Project"}, "ground_state": {"method": "r²SCAN", "program": "dft", "energy_above_hull_meV_per_atom": 0, "magnetic_order": "antiferromagnetic"}, "notes_on_the_results": {"notes": ["The conductivity isn't settled, since at 300 K the calculated widths of its phonons are on average 15.4% of their frequencies, counting none as over 100%, and we trust this perturbation theory only up to 8%. Without four-phonon scattering, whose calculated rates are unsure once they are so high, the mean width would be 10.0%. The fitted force constants give no imaginary phonon.", "The solution itself came to 2.05 W/(m K), as a mean over directions. That and the figures below may be far off, and count as no values. In our tests, crystals that were too anharmonic mostly came out at 0.4 to 0.9 times their measured conductivities, but CuI at 4 times. The force constants were fitted to the forces in 90 randomly displaced supercells, with Born charges found by perturbation theory with PBEsol, on the crystal as relaxed in that.", "By direction, the solution came to 2.81 W/(m K) in the plane of a and b, and 0.55 along c.", "The heat capacity is 2.25 MJ/(m³ K). In displacements as large as classical thermal motion's, the cubic forces are 19% of the harmonic ones. The strongest bonds set that figure, which says little of a loosely held atom. Over all the modes, most of which carry little heat, the phonons' widths are on average 15.4% of their frequencies, and would be 10.0% without four-phonon scattering. Four-phonon collisions make 18% of the scattering of those that carry the heat.", "Half of the heat is carried by phonons below 354 cm⁻¹, and nine tenths below 459, in a spectrum that reaches 576 and whose widest gap runs from 194 to 321. Half is carried by free paths of over 3.8 nm, in modes that hold 6.5% of the heat capacity. Half is carried by phonons that are faster than 2.8 km/s, and half by those that live longer than 1.2 ps. These medians follow whichever modes still carry the heat, so more scattering can raise them. Those figures are of the mean over directions. In the worst one, half of the heat is carried by modes that hold 0.12% of the heat capacity, and the carriers' velocities have a median component that way of 1.6 km/s, and their lifetimes a median of 6.6 ps. In the best, those are 4.4%, 2.2 km/s and 1.1 ps.", "By frequency, in steps of 50 cm⁻¹ from zero, the shares of the heat are 21, 9, 10, 3, 0, 0, 6, 25, 15 and 5%, with 5% above 500. By branch, counted from the lowest at each wavevector, the first 6 carry 6, 9, 8, 1, 1 and 0%, and the other 18 together 75%.", "These are the 8 modes with the largest shares of the heat on this mesh of 1,183 wavevectors, each with its number of equivalent wavevectors, its frequency, speed and lifetime, and their joint share: branch 3 at q = (1/13, 0, 0), ×4, 31 cm⁻¹, 4.5 km/s, 15 ps, 3.3%; branch 2 at q = (1/13, 1/13, 0), ×4, 26 cm⁻¹, 2.6 km/s, 31 ps, 1.9%; branch 1 at q = (1/13, 0, 1/7), ×8, 18 cm⁻¹, 2.0 km/s, 21 ps, 1.6%; branch 3 at q = (0, 0, 1/7), ×2, 20 cm⁻¹, 3.6 km/s, 22 ps, 1.2%; branch 3 at q = (1/13, 0, 1/7), ×8, 35 cm⁻¹, 4.0 km/s, 3.9 ps, 1.1%; branch 21 at q = (1/13, 0, 1/7), ×8, 391 cm⁻¹, 9.1 km/s, 1.0 ps, 0.8%; branch 2 at q = (1/13, 1/13, 1/7), ×8, 27 cm⁻¹, 2.5 km/s, 8.1 ps, 0.8%; branch 2 at q = (1/13, 0, 0), ×4, 15 cm⁻¹, 2.2 km/s, 14 ps, 0.7%. The modes nearest Γ also stand for the longer waves that the mesh misses, so their shares, and those of the lowest frequencies, depend on the mesh. The four-phonon rates are sampled at random, so the lifetime and share of a mode that is scattered mostly that way can be far off.", "It would be 40% higher without four-phonon scattering, 1% higher with one isotope of each element, and 3% lower by relaxation times, which treat every collision as resisting the flow. The rise without four-phonon scattering is more than those collisions' share suggests, partly since it rests on modes with little other scattering, which are sampled coarsely. Tunnelling between modes gives 8% of it, or 0.17 W/(m K), which is left out of the shares of the heat above. Our own correction for the longest sound waves, which phono3py's mesh samples poorly, gives 5% of the conductivity. In grains of 100 nm, whose walls scatter every phonon, it is 1.90 W/(m K), or 93% as much. That includes 0.17 W/(m K) of tunnelling, which was calculated again with the walls' scattering added to the modes' widths. Of the heat in those grains, tunnelling aside, half is carried below 358 cm⁻¹ and nine tenths below 461, and the lowest three branches carry 19%. With tunnelling, the conductivity within such a grain is 2.62 W/(m K) along a, 2.62 along b and 0.46 along c. Tunnelling isn't calculated again for the mean values without four-phonon scattering and with one isotope of each element, but is held at 0.17 W/(m K).", "By the fitted force constants, the lowest optical mode at Γ is 55 cm⁻¹, moving the atoms mostly perpendicular to c, with 50% of its kinetic energy on Cu and 38% on Gd; and the lowest mode of the waves that double the cell, at Z, is 29 cm⁻¹, moving the atoms mostly perpendicular to c, with 76% of its kinetic energy on Gd and 10% on Se. Under 40 cm⁻¹ the fit can be off by tens of cm⁻¹, and can hide a weak instability. A mode can be low because its atoms are heavy, so these shares needn't show which atom is held most loosely.", "At 300 K its phonons are strongly damped. Heat then also shifts their frequencies, which is left out, and can change the value by a third or more.", "A separate calculation of its harmonic spectrum, by frozen waves, found no imaginary mode at its own wavevectors."]}, "run_times": {"this_property": ["Drawing of randomly displaced supercells: 1 s on 4 vCPUs (AMD EPYC).", "r²SCAN single point, 80 runs (spin-polarised): from 18 s (32 atoms, 12 k-points) to 67 s (40 atoms, 3×3×3 k-mesh) on 16 vCPUs, summing to 36 min.", "r²SCAN single point, 14 runs (24 atoms, 12 k-points, spin-polarised): 44 to 54 s each on 4 vCPUs (AMD EPYC), summing to 11 min.", "PBEsol single point, 2 runs (8 atoms, spin-polarised): 9 s (64 k-points) and 13 s (294 k-points) on 4 vCPUs (AMD EPYC).", "PBEsol relaxation (8 atoms, 64 k-points, spin-polarised, 6 steps): 14 s on 4 vCPUs (AMD EPYC).", "PBEsol single point with band energies, 2 runs (8 atoms, 294 k-points, spin-polarised): 18 s (bands at 12 k-points) and 26 s (bands at 64 k-points) on 4 vCPUs (AMD EPYC).", "PBEsol DFPT permittivity and Born charges with their ground state (8 atoms, 192 k-points, further k-points of its own for the field's response, spin-polarised): 48 s on 16 vCPUs (AMD EPYC).", "phono3py and FourPhonon, phonon Boltzmann transport with three-phonon scattering and randomly sampled four-phonon processes, after a fit of force constants to given forces (8 atoms, 1,183 three-phonon q-points): 3.2 min on 16 vCPUs (Intel Xeon).", "Together these used 12 vCPU-hours."]}}